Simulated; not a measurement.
{"material": "amorphous Nb₂O₅ on monolayer WS₂", "family": "amorphous insulators on monolayer channels", "design": {"channel": "WS2", "host": "Nb", "guest": null, "share": 0.4, "nitrogen": 0}, "what": "one periodic stack of amorphous Nb₂O₅ and monolayer WS₂, with two interfaces", "formula": "Nb32W12H8O84S24", "method": "A stack is periodic, with one perfect trigonal prismatic sheet of 12 formula units between the two faces of a film of the insulator. The film was melted and quenched alone by the learned potential PET-MAD, with every mass set to 25 u, and four hydrogens on each face, which extra anions balance (two H₂O in an oxide). Restraints kept it within 21 Å, the anions apart, and each hydrogen on an anion near its face. That potential, with D3's dispersion, laid the sheet on the film and set the stack's height. Then r²SCAN+rVV10 relaxed its atoms for up to about eight steps at Γ, and r²SCAN at one other k-point lined up the sheet and the film's middle by the potentials at their atoms. The insulator's edges are medians over 6 cells of the glass alone, which PET-MAD quenched and r²SCAN relaxed. They are from PBE0 with 1/ε∞ of exact exchange, in one snapshot of PET-MAD's zero-point and 300 K vibrations. The sheet is cut from the 2H crystal, as r²SCAN+rVV10 relaxes that. Its edges are the free sheet's in HSE06, each moved as spin–orbit coupling moves r²SCAN's. The code is our DFT code, but for the crystal, the spin–orbit shifts and the glass's ε∞, which are VASP's.", "check_against_measurements": {"summary": "This method failed its check, against 20 barriers for holes by photoemission on MoS₂ and WS₂ of one or more layers. A change of insulator was 1.31 eV off (root mean square), where 0.5 was allowed and predicting no change gives 1.28. The values were 1.0 eV off, and the worst, one each of TiO₂ and ZnO, 2.5 eV. Three changes of channel on silica were 0.95 eV off, against 0.57. Six conduction edges by internal photoemission were from 0.4 eV too low to 1.4 eV too high. These figures are from before hydrogen was tethered to the anions in the melt. The channel's gap, which the barrier for electrons subtracts, is unchecked, as are the density, the permittivity and the bonds.", "properties": {}}, "caveats": ["The barriers rest on the dipoles of the film's faces, which the potential and the assumed amount of hydrogen set, and the standard errors leave that out. The potential feels no long-range field, and nothing keeps a film unpolarised. So a stack's barriers are for the film's middle, between faces whose own can differ by 2 eV. An insulator that is grown on a sheet may meet it quite differently, and its screening of the sheet's gap isn't included.", "A stack has a gap if r²SCAN gives it over 0.3 eV at its one k-point. The others are averaged in, and the mean is unsound if they are the majority.", "By our own rule, a cell is partly crystallised if its cations' strongest Bragg peak is over half a perfect crystal's. Glassy ones have 0.15 to 0.4 of it, and some lie between.", "The hybrid's gaps of these glasses can miss those of real films by about 2 eV either way. Silica's is 9.9 eV against a measured 8.9 (Afanas'ev and Stesmans, 2000).", "The quick quench leaves defects in some films, such as molecules of water, or silicon with under four anions."], "this_stack": {"electron_barrier_ev": -0.407, "hole_barrier_ev": 3.586, "r2scan_gap_at_one_k_point_ev": 1.163}, "mean_of_all_stacks": {"electron_barrier_ev": -0.037, "hole_barrier_ev": 3.216, "percent_with_a_gap": 100.0}, "partly_crystallised": false, "strongest_bragg_peak_of_the_cations": 0.24, "closest_pair_across_without_hydrogen": {"atoms": "S–O", "angstrom": 2.89}, "hydrogens_on_no_anion": 0, "oxygens_with_two_or_more_hydrogens": 3, "quench_ps": 14.7, "structure_from_learned_potential": {"lattice_angstrom": [[10.97, 0.0, 0.0], [-5.485, 9.5, 0.0], [0.0, 0.0, 24.488]], "sites_fractional": [["W", 0.1811, 0.6513, 0.0639], ["S", 0.8475, 0.3182, 0.0006], ["S", 0.8479, 0.3176, 0.1282], ["W", 0.3476, 0.9852, 0.0646], ["S", 0.0136, 0.6519, 0.0011], ["S", 0.0155, 0.6516, 0.1285], ["W", 0.1805, 0.1519, 0.0654], ["S", 0.8462, 0.8167, 0.0017], ["S", 0.8469, 0.8178, 0.129], ["W", 0.3479, 0.4846, 0.0633], ["S", 0.0146, 0.1508, 0.0012], ["S", 0.0137, 0.1526, 0.1289], ["W", 0.5145, 0.8175, 0.0642], ["S", 0.1804, 0.4846, 0.9997], ["S", 0.183, 0.4856, 0.1269], ["W", 0.5143, 0.3178, 0.0647], ["S", 0.1797, 0.9857, 0.002], ["S", 0.1812, 0.9848, 0.129], ["W", 0.6805, 0.6507, 0.065], ["S", 0.3473, 0.3164, 0.0006], ["S", 0.3486, 0.3203, 0.1282], ["W", 0.8479, 0.9845, 0.0649], ["S", 0.5158, 0.6519, 1.0], ["S", 0.5123, 0.6502, 0.1275], ["W", 0.6808, 0.1513, 0.0644], ["S", 0.3482, 0.8188, 0.0007], ["S", 0.3479, 0.8177, 0.1276], ["W", 0.8479, 0.4844, 0.0651], ["S", 0.514, 0.1511, 0.0006], ["S", 0.5147, 0.1516, 0.1283], ["W", 0.0137, 0.8182, 0.0652], ["S", 0.6818, 0.4843, 0.0016], ["S", 0.6808, 0.4846, 0.1288], ["W", 0.0144, 0.3179, 0.0643], ["S", 0.681, 0.9843, 0.001], ["S", 0.6806, 0.9846, 0.1281], ["Nb", 0.3379, 0.8699, 0.4705], ["O", 0.4624, 0.1485, 0.7757], ["O", 0.3947, 0.2884, 0.3905], ["Nb", 0.762, 0.9235, 0.5378], ["Nb", 0.107, 0.9689, 0.5062], ["O", 0.6431, 0.1591, 0.8588], ["Nb", 0.6096, 0.0237, 0.3322], ["O", 0.8748, 0.5092, 0.4194], ["O", 0.2516, 0.759, 0.7312], ["O", 0.6974, 0.4712, 0.7056], ["O", 0.2179, 0.875, 0.8969], ["Nb", 0.6791, 0.1435, 0.464], ["O", 0.9921, 0.3899, 0.3476], ["O", 0.4896, 0.3377, 0.5545], ["O", 0.3069, 0.0394, 0.4553], ["O", 0.8579, 0.4961, 0.6188], ["Nb", 0.5889, 0.0649, 0.791], ["O", 0.6547, 0.951, 0.5974], ["Nb", 0.0574, 0.5664, 0.3826], ["O", 0.9379, 0.7994, 0.7031], ["O", 0.7784, 0.0867, 0.2931], ["O", 0.5708, 0.741, 0.677], ["O", 0.4224, 0.9819, 0.6138], ["O", 0.9711, 0.9937, 0.794], ["Nb", 0.0133, 0.2296, 0.6248], ["O", 0.2885, 0.4655, 0.3612], ["O", 0.2027, 0.2296, 0.6198], ["Nb", 0.5225, 0.8759, 0.6524], ["O", 0.6724, 0.6705, 0.7695], ["Nb", 0.0975, 0.9135, 0.8546], ["O", 0.3422, 0.5512, 0.2538], ["O", 0.1131, 0.4895, 0.4459], ["Nb", 0.6491, 0.609, 0.6955], ["O", 0.6121, 0.2578, 0.4273], ["O", 0.3289, 0.5768, 0.7429], ["O", 0.6717, 0.8054, 0.87], ["Nb", 0.9419, 0.1502, 0.3424], ["O", 0.8517, 0.6103, 0.5214], ["O", 0.6255, 0.7221, 0.5393], ["O", 0.3745, 0.5012, 0.5799], ["O", 0.6411, 0.7476, 0.2399], ["O", 0.8792, 0.2504, 0.4811], ["O", 0.4637, 0.472, 0.6807], ["O", 0.9081, 0.9061, 0.5044], ["O", 0.1991, 0.9765, 0.681], ["Nb", 0.5149, 0.6717, 0.29], ["Nb", 0.3361, 0.5482, 0.6689], ["O", 0.2158, 0.1766, 0.7412], ["O", 0.1063, 0.3382, 0.5519], ["O", 0.4032, 0.6194, 0.8505], ["O", 0.3741, 0.7472, 0.517], ["O", 0.0817, 0.2499, 0.2927], ["Nb", 0.0729, 0.3179, 0.4745], ["O", 0.239, 0.0089, 0.3482], ["O", 0.2017, 0.8499, 0.525], ["O", 0.9993, 0.7051, 0.3449], ["O", 0.728, 0.2452, 0.7463], ["Nb", 0.5236, 0.1859, 0.572], ["O", 0.7492, 0.6736, 0.6249], ["O", 0.9695, 0.0807, 0.68], ["O", 0.2537, 0.8365, 0.2494], ["Nb", 0.4147, 0.1342, 0.3903], ["O", 0.6948, 0.9732, 0.4799], ["Nb", 0.4416, 0.6233, 0.5135], ["O", 0.4311, 0.889, 0.8179], ["O", 0.5206, 0.8257, 0.3305], ["O", 0.144, 0.6213, 0.83], ["O", 0.5195, 0.0496, 0.5156], ["O", 0.4498, 0.4118, 0.8087], ["O", 0.215, 0.7487, 0.421], ["O", 0.8464, 0.1096, 0.8972], ["O", 0.6625, 0.5576, 0.8846], ["O", 0.6955, 0.2986, 0.5228], ["O", 0.9412, 0.9733, 0.3391], ["Nb", 0.0499, 0.8869, 0.3609], ["O", 0.1856, 0.631, 0.3227], ["Nb", 0.5756, 0.6102, 0.8387], ["O", 0.0386, 0.2001, 0.4114], ["O", 0.3011, 0.0962, 0.567], ["O", 0.9111, 0.0881, 0.5728], ["Nb", 0.2965, 0.3008, 0.5568], ["Nb", 0.352, 0.2225, 0.7941], ["O", 0.0443, 0.8778, 0.4346], ["Nb", 0.8271, 0.9762, 0.8527], ["Nb", 0.1504, 0.4574, 0.2845], ["O", 0.0911, 0.7251, 0.636], ["O", 0.1525, 0.4153, 0.6598], ["Nb", 0.7359, 0.4582, 0.4717], ["Nb", 0.2279, 0.9219, 0.6147], ["O", 0.0511, 0.4573, 0.2302], ["Nb", 0.0751, 0.7232, 0.7194], ["O", 0.1097, 0.8614, 0.7813], ["O", 0.6204, 0.2468, 0.6352], ["O", 0.5316, 0.9893, 0.2454], ["O", 0.1567, 0.161, 0.5025], ["Nb", 0.7899, 0.3618, 0.689], ["O", 0.4854, 0.6576, 0.4382], ["Nb", 0.8991, 0.6648, 0.5949], ["O", 0.7559, 0.121, 0.3888], ["O", 0.5677, 0.5735, 0.3405], ["O", 0.6073, 0.5012, 0.4505], ["Nb", 0.3128, 0.6886, 0.803], ["O", 0.2389, 0.1129, 0.8524], ["O", 0.7311, 0.0172, 0.7948], ["O", 0.3184, 0.4218, 0.4808], ["O", 0.9482, 0.685, 0.8633], ["O", 0.0423, 0.8902, 0.5807], ["O", 0.5506, 0.9802, 0.713], ["O", 0.4944, 0.9893, 0.4145], ["O", 0.9635, 0.9267, 0.894], ["Nb", 0.0404, 0.9959, 0.7243], ["O", 0.344, 0.7097, 0.6351], ["Nb", 0.4343, 0.4854, 0.3993], ["O", 0.5196, 0.1308, 0.3268], ["O", 0.8778, 0.2704, 0.6489], ["O", 0.9594, 0.5303, 0.7236], ["H", 0.5762, 0.9563, 0.22], ["H", 0.1997, 0.7816, 0.2185], ["H", 0.2272, 0.7667, 0.2788], ["H", 0.4267, 0.9308, 0.2419], ["H", 0.9904, 0.6265, 0.855], ["H", 0.3064, 0.8932, 0.8805], ["H", 0.7212, 0.1637, 0.8801], ["H", 0.848, 0.6312, 0.874]]}, "structure_after_r2scan": {"lattice_angstrom": [[10.97, 0.0, 0.0], [-5.485, 9.5, 0.0], [0.0, 0.0, 24.488]], "sites_fractional": [["W", 0.165, 0.621, 0.066], ["S", 0.8314, 0.2882, 0.0025], ["S", 0.8317, 0.2875, 0.1308], ["W", 0.3317, 0.9545, 0.0668], ["S", 0.9975, 0.6213, 0.0023], ["S", 0.9992, 0.6215, 0.1305], ["W", 0.1649, 0.1222, 0.0677], ["S", 0.8304, 0.7867, 0.003], ["S", 0.8314, 0.7871, 0.1311], ["W", 0.3321, 0.4545, 0.0655], ["S", 0.9994, 0.1211, 0.0031], ["S", 0.9978, 0.122, 0.1314], ["W", 0.4985, 0.787, 0.0662], ["S", 0.1643, 0.454, 0.0016], ["S", 0.1669, 0.4547, 0.1292], ["W", 0.4983, 0.2877, 0.0668], ["S", 0.1645, 0.9566, 0.004], ["S", 0.1646, 0.9541, 0.1312], ["W", 0.6648, 0.6206, 0.0667], ["S", 0.3312, 0.2863, 0.0024], ["S", 0.3327, 0.29, 0.1309], ["W", 0.8324, 0.9544, 0.0669], ["S", 0.4995, 0.6214, 0.0016], ["S", 0.4972, 0.6196, 0.1299], ["W", 0.6649, 0.1216, 0.0664], ["S", 0.3324, 0.7883, 0.0023], ["S", 0.3322, 0.7864, 0.13], ["W", 0.8316, 0.4543, 0.0669], ["S", 0.4977, 0.1209, 0.0024], ["S", 0.4983, 0.1213, 0.1307], ["W", 0.9976, 0.7877, 0.0668], ["S", 0.665, 0.4538, 0.0027], ["S", 0.665, 0.4543, 0.131], ["W", 0.9981, 0.2877, 0.0664], ["S", 0.6654, 0.9544, 0.0027], ["S", 0.6648, 0.9543, 0.1302], ["Nb", 0.3436, 0.8771, 0.4698], ["O", 0.4675, 0.1591, 0.781], ["O", 0.3993, 0.2957, 0.3896], ["Nb", 0.7682, 0.9291, 0.5362], ["Nb", 0.1143, 0.9779, 0.5043], ["O", 0.6496, 0.1648, 0.8571], ["Nb", 0.6141, 0.0291, 0.3327], ["O", 0.8777, 0.5124, 0.4194], ["O", 0.2587, 0.784, 0.7201], ["O", 0.7052, 0.4844, 0.7027], ["O", 0.1979, 0.8556, 0.8952], ["Nb", 0.6861, 0.1533, 0.4638], ["O", 0.9959, 0.3939, 0.3491], ["O", 0.4954, 0.3485, 0.5536], ["O", 0.312, 0.0475, 0.4546], ["O", 0.8551, 0.4957, 0.614], ["Nb", 0.6057, 0.0823, 0.787], ["O", 0.6567, 0.9648, 0.5923], ["Nb", 0.0616, 0.5716, 0.382], ["O", 0.9572, 0.7999, 0.7152], ["O", 0.7847, 0.089, 0.2943], ["O", 0.5813, 0.7525, 0.67], ["O", 0.4231, 0.9906, 0.6129], ["O", 0.9773, 0.999, 0.7984], ["Nb", 0.0191, 0.2305, 0.6266], ["O", 0.2885, 0.4694, 0.3634], ["O", 0.2139, 0.2405, 0.6207], ["Nb", 0.5281, 0.8867, 0.6482], ["O", 0.663, 0.6755, 0.769], ["Nb", 0.0994, 0.9301, 0.8577], ["O", 0.3431, 0.5587, 0.2536], ["O", 0.1148, 0.4944, 0.4471], ["Nb", 0.6529, 0.6193, 0.6949], ["O", 0.6154, 0.2639, 0.4268], ["O", 0.3513, 0.6095, 0.7371], ["O", 0.6534, 0.8134, 0.8662], ["Nb", 0.9475, 0.157, 0.3428], ["O", 0.8572, 0.6245, 0.5192], ["O", 0.6329, 0.7275, 0.5389], ["O", 0.3785, 0.5095, 0.5799], ["O", 0.6444, 0.7623, 0.2398], ["O", 0.8825, 0.2551, 0.4836], ["O", 0.469, 0.4823, 0.6795], ["O", 0.9151, 0.9219, 0.4991], ["O", 0.2029, 0.0047, 0.6759], ["Nb", 0.5162, 0.6814, 0.2885], ["Nb", 0.342, 0.5572, 0.662], ["O", 0.2213, 0.1856, 0.7485], ["O", 0.1085, 0.3401, 0.5536], ["O", 0.3842, 0.6214, 0.8472], ["O", 0.3827, 0.7569, 0.5164], ["O", 0.087, 0.2555, 0.2932], ["Nb", 0.0784, 0.3245, 0.4757], ["O", 0.2431, 0.0109, 0.3491], ["O", 0.207, 0.8585, 0.5235], ["O", 0.0026, 0.7079, 0.344], ["O", 0.7295, 0.2554, 0.7431], ["Nb", 0.5259, 0.1922, 0.5711], ["O", 0.7734, 0.6964, 0.6285], ["O", 0.9813, 0.0863, 0.6828], ["O", 0.2706, 0.854, 0.2484], ["Nb", 0.4203, 0.1417, 0.3895], ["O", 0.6971, 0.9791, 0.4795], ["Nb", 0.4483, 0.6315, 0.5127], ["O", 0.445, 0.8951, 0.8091], ["O", 0.5202, 0.8317, 0.332], ["O", 0.1328, 0.6514, 0.8064], ["O", 0.5244, 0.058, 0.5143], ["O", 0.4473, 0.4174, 0.8141], ["O", 0.2203, 0.7539, 0.4212], ["O", 0.8477, 0.1126, 0.8978], ["O", 0.675, 0.5819, 0.8813], ["O", 0.7, 0.3085, 0.5223], ["O", 0.9485, 0.9811, 0.341], ["Nb", 0.0536, 0.8897, 0.3602], ["O", 0.191, 0.6374, 0.3234], ["Nb", 0.5705, 0.6191, 0.8389], ["O", 0.0409, 0.2078, 0.4126], ["O", 0.3055, 0.1059, 0.5642], ["O", 0.9162, 0.0858, 0.5759], ["Nb", 0.3014, 0.3046, 0.5562], ["Nb", 0.3542, 0.2269, 0.8018], ["O", 0.0515, 0.8794, 0.4341], ["Nb", 0.8242, 0.9787, 0.8539], ["Nb", 0.1522, 0.4625, 0.2841], ["O", 0.0923, 0.7353, 0.6306], ["O", 0.1586, 0.421, 0.6615], ["Nb", 0.7409, 0.4683, 0.472], ["Nb", 0.226, 0.9269, 0.6152], ["O", 0.0453, 0.4617, 0.2332], ["Nb", 0.0825, 0.7209, 0.7405], ["O", 0.151, 0.9094, 0.7844], ["O", 0.622, 0.2534, 0.6337], ["O", 0.548, 0.0007, 0.2466], ["O", 0.1624, 0.1708, 0.501], ["Nb", 0.8014, 0.3761, 0.6858], ["O", 0.4904, 0.6652, 0.438], ["Nb", 0.9093, 0.6714, 0.5937], ["O", 0.7597, 0.1297, 0.3895], ["O", 0.5692, 0.5819, 0.3391], ["O", 0.6088, 0.5073, 0.4506], ["Nb", 0.3237, 0.704, 0.7963], ["O", 0.2421, 0.1235, 0.8629], ["O", 0.7468, 0.0352, 0.7926], ["O", 0.3228, 0.4302, 0.482], ["O", 0.9396, 0.6934, 0.8448], ["O", 0.0463, 0.9031, 0.5772], ["O", 0.5641, 0.9916, 0.709], ["O", 0.4979, 0.9959, 0.4137], ["O", 0.9448, 0.9119, 0.8943], ["Nb", 0.053, 0.0015, 0.7284], ["O", 0.3491, 0.7175, 0.6301], ["Nb", 0.4401, 0.4927, 0.3979], ["O", 0.5236, 0.1359, 0.3264], ["O", 0.8845, 0.2743, 0.648], ["O", 0.9658, 0.5278, 0.7176], ["H", 0.597, 0.9758, 0.2197], ["H", 0.1917, 0.8048, 0.224], ["H", 0.248, 0.7863, 0.2782], ["H", 0.4442, 0.9482, 0.2406], ["H", 0.9796, 0.6364, 0.8569], ["H", 0.2984, 0.8945, 0.8909], ["H", 0.7238, 0.168, 0.8805], ["H", 0.847, 0.6575, 0.8634]]}, "definitions": "The barrier for holes is the channel's valence edge less the insulator's, and that for electrons is the insulator's conduction edge less the channel's. By our own rule, the glass's valence edge passes over one filled level for every 20 anions, which in oxides usually puts it 0.2 to 0.7 eV under the highest, and with nitrogen can put it further. Its conduction edge passes over up to as many empty levels that are spread over fewer than ten atoms.", "run_times": ["r²SCAN and HSE06 on the channel in our DFT code, 2 runs (3 to 12 atoms): 22 to 28 s each on 16 vCPUs (AMD EPYC, Intel Xeon).", "melt, quench and vibrations of the glass with PET-MAD, 6 runs (98 atoms): 1,696 to 1,790 s each on 4 vCPUs (Intel Xeon).", "r²SCAN relaxation of the glass in our DFT code, 6 runs (98 atoms): 217 to 749 s each on 16 vCPUs (AMD EPYC, Intel Xeon).", "levels of the glass in our DFT code, once with HSE06 and twice with dielectric-dependent PBE0, 6 runs (98 atoms): 242 to 459 s each on 16 vCPUs (AMD EPYC).", "melt and quench of the film with PET-MAD, 16 runs (124 atoms): 790 to 2,065 s each on 4 vCPUs (AMD EPYC, Intel Xeon).", "relaxation of the sheet on the film with PET-MAD and D3, 16 runs (160 atoms): 249 to 810 s each on 4 vCPUs (AMD EPYC, Intel Xeon).", "r²SCAN+rVV10 relaxation of the stack in our DFT code, 16 runs (160 atoms): 60 to 149 s each on 16 vCPUs (AMD EPYC, Intel Xeon)."]}